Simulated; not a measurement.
{"formula": "AgCd2GaS4", "space_group": "I-42m", "property": "elastic stiffness", "method": {"name": "r²SCAN, from the stresses under strains of about 1% with the atoms relaxed, at 0 K", "program": "dft", "known_error": "In our tests of r²SCAN on semiconductors and insulators without moments, the bulk modulus was typically 6% from the measured one (167 crystals), and the shear modulus 4%, mostly too high (57)."}, "notes": ["The constants are the independent ones, in Voigt's notation, with x along a and y in the plane of a and b.", "The first three moduli are a polycrystal's, as Hill's means of Reuss's and Voigt's bounds, and they give the sound speeds and the Debye temperature. The hydrostatic bulk modulus is a single crystal's, in the limit of zero pressure. The minimum conductivity is Cahill's estimate of what vibrations alone would carry in the same solid fully disordered, at high temperature, and isn't the crystal's.", "An elastically stable crystal can still have unstable vibrations.", "The remaining notes are on the crystal's structure and ground state.", "r²SCAN puts Cu's and Ag's filled d levels too high, so such a compound's gap is typically 0.6 to 1.1 eV too narrow, and can close."], "structure": {"cell": {"a": 5.829, "c": 11.036}, "sites": [["Ag", "2a", 0, 0, 0], ["Cd", "4d", 0, 0.5, 0.25], ["Ga", "2b", 0, 0, 0.5], ["S", "8i", 0.2292, 0.2292, 0.3834]], "relaxed_in": "r²SCAN", "starting_structure": "a calculated one from the Alexandria database"}, "values": {"bulk_modulus_GPa": 63.6, "shear_modulus_GPa": 18.8, "young_modulus_GPa": 51.3, "poisson_ratio": 0.37, "elastically_stable": true, "elastic_constants_GPa": {"C11": 80.2, "C12": 56.5, "C13": 56.3, "C33": 74.5, "C44": 26.3, "C66": 28.4}, "density_g_per_cm3": 4.7, "hydrostatic_bulk_modulus_GPa": 63.5, "bulk_modulus_bounds_GPa": [63.5, 63.7], "shear_modulus_bounds_GPa": [17.0, 20.6], "universal_anisotropy_index": 1.1, "bulk_over_shear_modulus": 3.39, "young_moduli_along_x_y_z_GPa": [32.5, 32.5, 28.1], "linear_compressibilities_along_x_y_z_per_TPa": [4.73, 4.73, 6.27], "longitudinal_sound_speed_km_per_s": 4.34, "transverse_sound_speed_km_per_s": 2.0, "mean_sound_speed_km_per_s": 2.25, "debye_temperature_K": 234, "minimum_lattice_thermal_conductivity_W_per_m_K": 0.57}, "measured": ["Measured on AgCd2GaS4 (orthorhombic): density 4.7557 g/cm³ (X-ray density from lattice parameters).", "Measured on AgCd2GaS4 (orthorhombic, Pmn21): density 4.7557 g/cm³ (X-ray density)."], "ground_state": {"method": "r²SCAN", "program": "dft", "energy_above_hull_meV_per_atom": 1, "magnetic_order": "none"}, "run_times": {"this_property": ["r²SCAN relaxation in a fixed cell for the elastic constants, 2 runs (8 atoms, 5×5×5 k-mesh, 5 steps): 12 to 15 s each on 16 vCPUs (AMD EPYC).", "r²SCAN relaxation in a fixed cell for the elastic constants, 3 runs (8 atoms, 5×5×5 k-mesh): from 11 s (1 step) to 32 s (5 steps) on 4 vCPUs (AMD EPYC), summing to 71 s.", "Together these used 12 vCPU-minutes."]}}